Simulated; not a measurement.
{"formula": "YTi2Ga4", "space_group": "I4/mmm", "property": "magnetic moments under pressure", "method": {"name": "r²SCAN, from cells of slightly less and more volume with the shape and atoms relaxed, at 0 K", "program": "dft", "known_error": "In our tests of r²SCAN on three strongly magnetic metals, the net moment's fall with pressure was within 12% of the measured one in two of them, but three times too small in YFe₂, and in 29 crystals whose d ln m/d ln V was 1 or more, another meta-GGA found no magnetic order in half, and typically differed by a factor of two in the rest."}, "notes": ["The remaining notes are on the crystal's structure and ground state.", "r²SCAN can give a metal moments that are too large, or that the real one lacks, and can choose the wrong order."], "structure": {"cell": {"a": 6.68, "c": 5.547}, "sites": [["Y", "2a", 0, 0, 0], ["Ti", "4d", 0, 0.5, 0.25], ["Ga", "8h", 0.3057, 0.3057, 0]], "relaxed_in": "r²SCAN", "starting_structure": "a measured one from the Crystallography Open Database"}, "values": {"log_moment_slope_with_log_volume": 1.22, "hydrostatic_bulk_modulus_GPa": 101}, "ground_state": {"method": "r²SCAN", "program": "dft", "energy_above_hull_meV_per_atom": 24, "magnetic_order": "antiferromagnetic"}, "notes_on_the_results": {"notes": ["With 2% less and more volume (steps of 0.02 in ln V), and the shape and atoms relaxed, in the same magnetic order, the pressure changes by +2.11 and −1.94 GPa, which is a bulk modulus of 101 GPa. Each 1% of volume changes a by 0.29% and c by 0.41%.", "The integral of the spin density's size, which is 0.33 μB per atom, changes by −2.36% when squeezed and by +2.51% when stretched, so d ln m/d ln V is 1.22."]}, "run_times": {"this_property": ["r²SCAN relaxation in a fixed cell, 5 runs (14 atoms, 360 k-points, spin-polarised): from 24 s (1 step) to 31 s (2 steps) on 16 vCPUs (AMD EPYC), summing to 2.4 min."]}}